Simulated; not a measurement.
{"series": "on several surfaces: first Ti(NMe₂)₄ dissociates at its bond to NMe₂; and in this step the fragment gives NMe₂ to the face", "what_changes": "the surface", "about": "These values are gathered from the members' own records, and the series may have further members that aren't given here. A pair of members is compared in the methods that have both. The methods disagree on it if two put it in opposite orders, each by more than any stated margin, and it's otherwise too close to tell if one is within that margin. Signs are counted likewise. A percentage is null where the mean size is within the margin. Agreement between methods doesn't show that they're right.", "quantities": [{"quantity": "the barrier from the lowest earlier minimum on the surface to the saddle, in eV", "methods_and_checks": [{"for": ["bare Al(111)", "bare Cu(111)", "bare Ge(100), with buckled dimers (p(2×2))", "bare Ir(111)", "bare Mo(110)", "bare Pt(111)", "bare Ru(0001)", "bare Ta(110)", "bare W(110)"], "about": "Plane-wave PAW DFT on slabs in the DFT code, with no zero-point terms. A learned potential proposed the structures, r²SCAN+rVV10 converged them, and any other method is a single point on those. This sort of step hasn't been checked against measurements. Where 17 of our saddles' energies from the gas were set against experiments, mostly for small molecules on silicon and metals, r²SCAN+rVV10 was off by 0.38 eV on average (70% of their mean size), and too low in 16. On the same structures the error was 0.30 eV (55%) in rev-vdW-DF2, 0.28 eV (51%) in RPBE. RPBE has no dispersion term, so can put a state that dispersion binds, as it does a large adsorbed molecule, far too high. The methods' agreement is therefore also counted without it."}, {"for": ["bare Co(0001)"], "about": "Plane-wave PAW DFT on slabs in the DFT code, with no zero-point terms. A learned potential proposed the structures, r²SCAN+rVV10 converged them, and any other method is a single point on those. This sort of step hasn't been checked against measurements. Where 17 of our saddles' energies from the gas were set against experiments, mostly for small molecules on silicon and metals, r²SCAN+rVV10 was off by 0.38 eV on average (70% of their mean size), and too low in 16. On the same structures the error was 0.30 eV (55%) in rev-vdW-DF2, 0.28 eV (51%) in RPBE. The methods' agreement is therefore also counted without them."}], "members": [{"member": "bare Al(111)", "note": "Its own record lists a doubt.", "r²SCAN+rVV10": 0.86, "rev-vdW-DF2": 0.7, "RPBE": 0.7}, {"member": "bare Co(0001)", "note": "Its own record lists a doubt.", "r²SCAN+rVV10": 1.09, "rev-vdW-DF2": 1.01, "RPBE": 1.28}, {"member": "bare Cu(111)", "note": "Its own record lists a doubt. Its saddle is very loose, or another motion's.", "r²SCAN+rVV10": 1.52, "rev-vdW-DF2": 1.63, "RPBE": 2.07}, {"member": "bare Ge(100), with buckled dimers (p(2×2))", "r²SCAN+rVV10": 3.1, "HSE06-D3(BJ)": 3.25, "rev-vdW-DF2": 2.77, "RPBE": 3.02}, {"member": "bare Ir(111)", "r²SCAN+rVV10": 1.07, "rev-vdW-DF2": 0.96, "RPBE": 0.81}, {"member": "bare Mo(110)", "r²SCAN+rVV10": 0.65, "rev-vdW-DF2": 0.63, "RPBE": 0.75}, {"member": "bare Pt(111)", "note": "Its own record lists a doubt. Its saddle is very loose, or another motion's.", "r²SCAN+rVV10": 1.05, "rev-vdW-DF2": 1.01, "RPBE": 0.79}, {"member": "bare Ru(0001)", "r²SCAN+rVV10": 0.67, "rev-vdW-DF2": 0.65, "RPBE": 0.7}, {"member": "bare Ta(110)", "note": "Its own record lists a doubt. It counts from a metastable form of the surface, which other members may not.", "r²SCAN+rVV10": 0.67, "rev-vdW-DF2": 0.67, "RPBE": 0.73}, {"member": "bare W(110)", "r²SCAN+rVV10": 0.38, "rev-vdW-DF2": 0.34, "RPBE": 0.28}], "agreement": {"margin": 0.03, "rev-vdW-DF2 against r²SCAN+rVV10": {"on_each_member's_sign": {"agree": 10, "disagree": 0}, "on_each_pair's_order": {"agree": 38, "disagree": 0, "too_close_to_tell": 7}, "mean_difference": -0.069, "mean_absolute_difference_as_percent_of_the_mean_size": 8.2, "mean_absolute_difference_in_changes_between_members_as_percent_of_their_mean_size": 16.8}, "RPBE against r²SCAN+rVV10": {"on_each_member's_sign": {"agree": 10, "disagree": 0}, "on_each_pair's_order": {"agree": 37, "disagree": 1, "too_close_to_tell": 7}, "mean_difference": 0.007, "mean_absolute_difference_as_percent_of_the_mean_size": 16.2, "mean_absolute_difference_in_changes_between_members_as_percent_of_their_mean_size": 36.2}}}, {"quantity": "the largest rise on the whole way from the reactants to the products, any desorption included, in eV", "methods_and_checks": [{"for": ["bare Al(111)", "bare Cu(111)", "bare Ge(100), with buckled dimers (p(2×2))", "bare Ir(111)", "bare Mo(110)", "bare Pt(111)", "bare Ru(0001)", "bare Ta(110)", "bare W(110)"], "about": "Plane-wave PAW DFT on slabs in the DFT code, with no zero-point terms. A learned potential proposed the structures, r²SCAN+rVV10 converged them, and any other method is a single point on those. This sort of step hasn't been checked against measurements. Where 17 of our saddles' energies from the gas were set against experiments, mostly for small molecules on silicon and metals, r²SCAN+rVV10 was off by 0.38 eV on average (70% of their mean size), and too low in 16. On the same structures the error was 0.30 eV (55%) in rev-vdW-DF2, 0.28 eV (51%) in RPBE. RPBE has no dispersion term, so can put a state that dispersion binds, as it does a large adsorbed molecule, far too high. The methods' agreement is therefore also counted without it."}, {"for": ["bare Co(0001)"], "about": "Plane-wave PAW DFT on slabs in the DFT code, with no zero-point terms. A learned potential proposed the structures, r²SCAN+rVV10 converged them, and any other method is a single point on those. This sort of step hasn't been checked against measurements. Where 17 of our saddles' energies from the gas were set against experiments, mostly for small molecules on silicon and metals, r²SCAN+rVV10 was off by 0.38 eV on average (70% of their mean size), and too low in 16. On the same structures the error was 0.30 eV (55%) in rev-vdW-DF2, 0.28 eV (51%) in RPBE. The methods' agreement is therefore also counted without them."}], "members": [{"member": "bare Al(111)", "note": "Its own record lists a doubt.", "r²SCAN+rVV10": 0.86, "rev-vdW-DF2": 0.7, "RPBE": 0.7}, {"member": "bare Co(0001)", "note": "Its own record lists a doubt.", "r²SCAN+rVV10": 1.09, "rev-vdW-DF2": 1.01, "RPBE": 1.28}, {"member": "bare Cu(111)", "note": "Its own record lists a doubt. Its saddle is very loose, or another motion's.", "r²SCAN+rVV10": 1.52, "rev-vdW-DF2": 1.63, "RPBE": 2.07}, {"member": "bare Ge(100), with buckled dimers (p(2×2))", "r²SCAN+rVV10": 3.1, "HSE06-D3(BJ)": 3.25, "rev-vdW-DF2": 2.77, "RPBE": 3.02}, {"member": "bare Ir(111)", "r²SCAN+rVV10": 1.07, "rev-vdW-DF2": 0.96, "RPBE": 0.81}, {"member": "bare Mo(110)", "r²SCAN+rVV10": 0.65, "rev-vdW-DF2": 0.63, "RPBE": 0.75}, {"member": "bare Pt(111)", "note": "Its own record lists a doubt. Its saddle is very loose, or another motion's.", "r²SCAN+rVV10": 1.05, "rev-vdW-DF2": 1.01, "RPBE": 0.79}, {"member": "bare Ru(0001)", "r²SCAN+rVV10": 0.67, "rev-vdW-DF2": 0.65, "RPBE": 0.7}, {"member": "bare Ta(110)", "note": "Its own record lists a doubt. It counts from a metastable form of the surface, which other members may not.", "r²SCAN+rVV10": 0.67, "rev-vdW-DF2": 0.67, "RPBE": 0.73}, {"member": "bare W(110)", "r²SCAN+rVV10": 0.38, "rev-vdW-DF2": 0.34, "RPBE": 0.28}], "agreement": {"margin": 0.03, "rev-vdW-DF2 against r²SCAN+rVV10": {"on_each_member's_sign": {"agree": 10, "disagree": 0}, "on_each_pair's_order": {"agree": 38, "disagree": 0, "too_close_to_tell": 7}, "mean_difference": -0.069, "mean_absolute_difference_as_percent_of_the_mean_size": 8.2, "mean_absolute_difference_in_changes_between_members_as_percent_of_their_mean_size": 16.8}, "RPBE against r²SCAN+rVV10": {"on_each_member's_sign": {"agree": 10, "disagree": 0}, "on_each_pair's_order": {"agree": 37, "disagree": 1, "too_close_to_tell": 7}, "mean_difference": 0.007, "mean_absolute_difference_as_percent_of_the_mean_size": 16.2, "mean_absolute_difference_in_changes_between_members_as_percent_of_their_mean_size": 36.2}}}, {"quantity": "the reaction energy, in eV", "methods_and_checks": [{"for": ["bare Al(111)", "bare Cu(111)", "bare Ge(100), with buckled dimers (p(2×2))", "bare Ir(111)", "bare Mo(110)", "bare Pt(111)", "bare Ru(0001)", "bare Ta(110)", "bare W(110)"], "about": "Plane-wave PAW DFT on slabs in the DFT code, with no zero-point terms. A learned potential proposed the structures, r²SCAN+rVV10 converged them, and any other method is a single point on those. This sort of step hasn't been checked against measurements. Where 17 of our saddles' energies from the gas were set against experiments, mostly for small molecules on silicon and metals, r²SCAN+rVV10 was off by 0.38 eV on average (70% of their mean size), and too low in 16. On the same structures the error was 0.30 eV (55%) in rev-vdW-DF2, 0.28 eV (51%) in RPBE. RPBE has no dispersion term, so can put a state that dispersion binds, as it does a large adsorbed molecule, far too high. The methods' agreement is therefore also counted without it."}, {"for": ["bare Co(0001)"], "about": "Plane-wave PAW DFT on slabs in the DFT code, with no zero-point terms. A learned potential proposed the structures, r²SCAN+rVV10 converged them, and any other method is a single point on those. This sort of step hasn't been checked against measurements. Where 17 of our saddles' energies from the gas were set against experiments, mostly for small molecules on silicon and metals, r²SCAN+rVV10 was off by 0.38 eV on average (70% of their mean size), and too low in 16. On the same structures the error was 0.30 eV (55%) in rev-vdW-DF2, 0.28 eV (51%) in RPBE. The methods' agreement is therefore also counted without them."}], "members": [{"member": "bare Al(111)", "note": "Its own record lists a doubt.", "r²SCAN+rVV10": 0.69, "rev-vdW-DF2": 0.59, "RPBE": 0.51}, {"member": "bare Co(0001)", "note": "Its own record lists a doubt.", "r²SCAN+rVV10": 0.7, "rev-vdW-DF2": 0.62, "RPBE": 0.98}, {"member": "bare Cu(111)", "note": "Its own record lists a doubt.", "r²SCAN+rVV10": 1.41, "rev-vdW-DF2": 1.54, "RPBE": 2.02}, {"member": "bare Ge(100), with buckled dimers (p(2×2))", "r²SCAN+rVV10": 1.22, "HSE06-D3(BJ)": 1.33, "rev-vdW-DF2": 1.06, "RPBE": 1.18}, {"member": "bare Ir(111)", "r²SCAN+rVV10": 0.4, "rev-vdW-DF2": 0.36, "RPBE": 0.16}, {"member": "bare Mo(110)", "r²SCAN+rVV10": 0.0, "rev-vdW-DF2": -0.04, "RPBE": -0.1}, {"member": "bare Pt(111)", "note": "Its own record lists a doubt.", "r²SCAN+rVV10": 0.57, "rev-vdW-DF2": 0.55, "RPBE": 0.43}, {"member": "bare Ru(0001)", "r²SCAN+rVV10": 0.28, "rev-vdW-DF2": 0.21, "RPBE": 0.04}, {"member": "bare Ta(110)", "note": "Its own record lists a doubt. It counts from a metastable form of the surface, which other members may not.", "r²SCAN+rVV10": 0.04, "rev-vdW-DF2": 0.06, "RPBE": 0.42}, {"member": "bare W(110)", "r²SCAN+rVV10": -0.11, "rev-vdW-DF2": -0.12, "RPBE": -0.11}], "agreement": {"margin": 0.03, "rev-vdW-DF2 against r²SCAN+rVV10": {"on_each_member's_sign": {"agree": 9, "disagree": 0, "too_close_to_tell": 1}, "on_each_pair's_order": {"agree": 44, "disagree": 0, "too_close_to_tell": 1}, "mean_difference": -0.037, "mean_absolute_difference_as_percent_of_the_mean_size": 12.4, "mean_absolute_difference_in_changes_between_members_as_percent_of_their_mean_size": 14.7}, "RPBE against r²SCAN+rVV10": {"on_each_member's_sign": {"agree": 9, "disagree": 0, "too_close_to_tell": 1}, "on_each_pair's_order": {"agree": 40, "disagree": 2, "too_close_to_tell": 3}, "mean_difference": 0.033, "mean_absolute_difference_as_percent_of_the_mean_size": 40.8, "mean_absolute_difference_in_changes_between_members_as_percent_of_their_mean_size": 54.9}}}]}